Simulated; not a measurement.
{"formula": "RbNiRhBr6", "space_group": "P312", "property": "refractive index and optical absorption", "method": {"name": "r²SCAN+U+rVV10 by independent particles, moved to HSE06's gap, without excitons, local fields, phonons or spin–orbit coupling", "program": "dft", "known_error": "We have no test on magnets, and in our tests on 54 other crystals with direct gaps over 1.2 eV, it missed the refractive index measured below the gap by 3% on average."}, "notes": ["In a magnet one shift for all transitions is crude, and those within an ion's own shell, which colour many such crystals, are missing.", "The onsets share the error of HSE06's gap. In our tests on 44 magnetic insulators of 3d metals, HSE06 missed the measured gap, mostly an edge of absorption, by 0.7 eV on average, and was usually too wide.", "Coordinates of k are in the reciprocal axes of the conventional cell.", "The remaining notes are on the crystal's structure and ground state.", "In our tests on five chlorides and bromides, the gap in r²SCAN with a U was up to 1.5 eV too narrow.", "r²SCAN+U+rVV10 can choose the wrong magnetic order, or give one to a crystal that really has none."], "caution": "The crystal's structure or ground state is in some doubt; see the notes after the results.", "values": {"refractive_index_at_long_wavelengths": 2.01, "electronic_permittivity": 4.04, "refractive_index_at_589_nm": 2.12, "refractive_index_at_589_nm_by_polarisation": {"across c": 2.17, "along c": 2.03}, "birefringence_at_long_wavelengths": 0.096, "birefringence_at_589_nm": 0.14, "abbe_number": 10, "onset_of_direct_absorption_at_1_per_μm_eV": 3.09, "onset_above_band_gap_eV": 0.05, "onset_of_direct_absorption_at_10_per_μm_eV": 3.15, "direct_absorption_at_589_nm_per_μm": 0, "efficiency_of_an_ideal_solar_cell_0.5_μm_thick_by_direct_absorption_percent": 3.5}, "structure": {"cell": {"a": 6.478, "c": 7.705}, "sites": [["Rb", "1a", 0, 0, 0], ["Ni", "1d", "1/3", "2/3", 0.5], ["Rh", "1f", "2/3", "1/3", 0.5], ["Br", "6l", 0.3642, 0.0068, 0.3152]], "relaxed_in": "r²SCAN+U+rVV10 (U = 2.4 eV on Ni)", "starting_structure": "a calculated one from the Alexandria database"}, "ground_state": {"method": "r²SCAN+U+rVV10", "program": "dft", "energy_above_hull_meV_per_atom": 52, "magnetic_order": "ferromagnetic", "kind_of_order_is_decided_in_this_method": false}, "notes_on_the_results": {"notes": ["Every transition is moved up by 1.08 eV, which makes the least direct gap 3.09 eV, as in HSE06. The band gap in HSE06 is 3.04 eV, and without a phonon or the flip of a spin nothing is absorbed between the two.", "The transition across r²SCAN+U+rVV10's least direct gap, at a point near k = (0.33, 0.33, 0.16), is weak: its Kane energy 2|p|²/m is 0.04 eV, as a mean over polarisations (0.00 across c and 0.13 along c). That is summed over the 2 transitions within about 0.03 eV of the lowest. The first transition at that point whose mean Kane energy is 1 eV or more lies 1.79 eV higher. But absorption is strong just above that gap, so the transition across the least direct gap doesn't describe the edge.", "Up to 10 eV, the mean ε₂, smoothed by 0.1 eV, has 5 peaks, of which the lowest in energy and the most prominent are 2.6 at 3.3 eV, 5.3 at 4.7 eV, 4.2 at 5.6 eV and 2.0 at 7.1 eV.", "Sunlight (AM1.5G) offers 1.6 mA/cm² above the band gap of 3.04 eV, of which a film 500 nm thick on a mirror, with no reflection at its front, absorbs 1.4. With only the radiative loss of a perfect absorber with that gap, a film's efficiency would be 3.5%.", "The remaining notes are on the crystal's structure and ground state.", "The magnetic order is undecided, since the lowest states are too close to rank with confidence."]}, "run_times": {"this_property": ["HSE06 single point with band energies (9 atoms, 24 k-points, bands at 3 k-points, spin-polarised): 54 s on 16 vCPUs (Intel Xeon).", "r²SCAN+U+rVV10 single point with independent-particle optics (9 atoms, 192 k-points, 104 bands, k·p interpolation between the k-points, spin-polarised): 74 s on 16 vCPUs (Intel Xeon).", "r²SCAN+U+rVV10 single point with independent-particle optics (9 atoms, 192 k-points, 1 k-point for the optics, 28 empty bands, spin-polarised): 69 s on 16 vCPUs (Intel Xeon).", "Together these used 53 vCPU-minutes."]}}